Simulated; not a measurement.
{"formula": "Lu", "space_group": "P6_3/mmc", "property": "sound speeds, the Debye temperature, and rough estimates of the thermal conductivity", "method": {"name": "Christoffel's equation for sound, starting from the crystal as relaxed in r²SCAN", "program": "VASP 6.6.1", "run_in": "r²SCAN", "by_quantity": ["Debye temperature, longitudinal speed of sound, transverse speed of sound: r²SCAN, from the elastic constants"], "in_general": "The elastic constants, from strained cells in the ground state's own method, give the speeds and the Debye temperature. Cahill's model gives the conductivity of a glass, and Slack's formula a rough one for the crystal, with no scattering calculated and the anharmonicity guessed from Poisson's ratio. In our test on 51 measured crystals, with r²SCAN's elastic constants, Slack's was typically off by a factor of 2.6, either way. The ground state's own program gives the stresses. Our own scripts fit the elastic constants to them, and apply the published formulas."}, "values": {"longitudinal_sound_speed_of_a_polycrystal_in_km/s": 3.13, "shear_sound_speed_of_a_polycrystal_in_km/s": 1.92, "Debye_mean_of_the_sound_speeds_in_km/s": 2.11, "highest_sound_speed_in_any_direction_in_km/s": 3.24, "lowest_sound_speed_in_any_direction_in_km/s": 1.82, "acoustic_impedance_of_a_polycrystal_in_MRayl": 30.7, "Debye_temperature_from_the_elastic_constants_in_K": 203, "least_lattice_thermal_conductivity_at_300_K_by_Cahill's_model_in_W/(m_K)": 0.39, "lattice_thermal_conductivity_at_300_K_by_Slack's_formula_in_W/(m_K)": null}, "structure": {"cell": {"a": 3.487, "c": 5.628}, "sites": [["Lu", "2c", "1/3", "2/3", 0.25]], "relaxed_in": "r²SCAN", "starting_structure": "a measured one from the Crystallography Open Database"}, "notes_on_the_results": {"notes": ["Sound, from the elastic constants by VASP's r²SCAN: in a polycrystal 3.13 km/s lengthwise and 1.92 in shear, from a bulk modulus of 47.9 GPa, a shear modulus of 36.1 GPa and a density of 9.81 g/cm³. Its acoustic impedance is 30.7 MRayl.", "The three waves' speeds in km/s are 3.17, 1.91 and 1.82 along a; 3.24, 1.91 and 1.91 along c. Over all directions they range from 1.82 to 3.24.", "Debye temperature: 203 K, from a mean speed of 2.11 km/s, which is over the single crystal's directions and weights the slowest waves most.", "Cahill's model gives 0.39 W/(m K) at 300 K for the conductivity that its lattice would have as a glass, which is roughly the least that it could have.", "In r²SCAN it is a metal, whose electrons carry and scatter heat, so Slack's estimate is left out."]}, "run_times": {"this_calculation": ["The learned potential PET-OMat, finite-difference Hessian to precondition DFT's relaxation, 5 runs (2 atoms): 1 to 10 s each on 4 vCPUs (Intel Xeon), summing to 23 s.", "VASP, r²SCAN relaxation in a fixed cell for the elastic constants, 3 runs (2 atoms, 7,935 k-points, spin-polarised, 1 step): 8.0 to 12 min each on 16 vCPUs, summing to 30 min.", "VASP, r²SCAN relaxation in a fixed cell for the elastic constants, 2 runs (2 atoms, 7,935 k-points, spin-polarised): 78 min (3 steps) and 93 min (4 steps) on 32 vCPUs (AMD EPYC).", "Together these used 99 vCPU-hours."]}}